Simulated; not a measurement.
{"formula": "Ta2Mn3Ge", "space_group": "P6_3/mmc", "property": "plasma frequency and Fermi velocity", "method": {"name": "r²SCAN", "program": "The DFT code and BoltzTraP2 26.3.1", "known_error": "In our tests on 28 metals, its plasma frequencies missed the measured ones by 13% in the median and were mostly too high, most of all in the magnets Fe and FeSn, at 1.7 and 2.6 times the measured."}, "notes": ["BoltzTraP2 interpolated the bands from 630 irreducible k-points. The sums over the Fermi surface are at 300 K, without spin–orbit coupling. The plasma frequency is Drude's, unscreened. All electrons are taken to have one mean free path λ, which isn't calculated. Correlations that make electrons heavier are left out.", "These are the figures of the magnetic order that is given, and can change much with that order.", "The remaining notes are on the crystal's structure and ground state.", "r²SCAN can give a metal moments that are too large, or that the real one lacks, and can choose the wrong order."], "values": {"plasma_frequency_eV": 2.57, "rms_fermi_velocity_1e5_m_per_s": 2.15, "resistivity_times_mean_free_path_1e-16_ohm_m2": 17.4, "lowest_plasma_frequency_eV": 2.52, "highest_plasma_frequency_eV": 2.59, "resistivity_times_mean_free_path_along_best_axis_1e-16_ohm_m2": 16.4, "resistivity_times_mean_free_path_along_worst_axis_1e-16_ohm_m2": 19.9}, "structure": {"cell": {"a": 4.943, "c": 7.903}, "sites": [["Ta", "4f", "1/3", "2/3", 0.0651], ["Mn", "6h", 0.8279, 0.6558, 0.25], ["Ge", "2a", 0, 0, 0]], "relaxed_in": "r²SCAN", "starting_structure": "a calculated one, made by putting other elements into a structure from the Materials Project or the Crystallography Open Database and relaxing it with the learned potential PET-OMat"}, "ground_state": {"method": "r²SCAN", "program": "dft", "energy_above_hull_meV_per_atom": 0, "magnetic_order": "antiferromagnetic"}, "notes_on_the_results": {"notes": ["The plasma frequency is 2.59 eV in the ab plane and 2.52 along c, with a root mean square of 2.57. On their own k-mesh, these sums have 0.76 states per eV and atom at the Fermi level.", "The resistivity times λ is 16.4 × 10⁻¹⁶ Ω m² in the ab plane and 19.9 along c, with a harmonic mean of 17.4."]}, "run_times": {"this_property": ["r²SCAN single point with band energies, 8 runs (12 atoms, 700 k-points, spin-polarised): from 22 s (bands at 56 k-points) to 61 s (bands at 320 k-points) on 16 vCPUs (AMD EPYC), summing to 6.2 min.", "BoltzTraP2, band interpolation and Boltzmann transport, 4 runs (12 atoms, 12 bands): from 5 s (56 irreducible k-points) to 7 s (630 irreducible k-points) on 4 vCPUs (AMD EPYC), summing to 23 s.", "Together these used 1.7 vCPU-hours."]}}